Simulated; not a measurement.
{"kind": "the pinning of a ferroelectric domain wall by a point defect", "material": "Hf₀.₅Zr₀.₅O₂ (ordered, in planes that alternate along c)", "phase": "the polar orthorhombic phase (Pca2₁), with its long axis a, its polar and spacer layers of oxygen stacked along b, and its polar axis c. Its non-polar parent is taken as the cubic fluorite", "condition": "on its own relaxed lattice", "wall": "180° wall on (100), with the tetragonal pattern kept and the polar layers in register", "domains": "B is A under the operation (−a,b,−c) about a cation's site of the cubic fluorite. The tetragonal pattern is the oxygen columns' alternating shift along a.", "route": "As the wall moves, each oxygen stays within its own tetrahedron of cations.", "defect": "La in place of Hf paired with a vacancy of O, with a charge of +1", "site": "at (0, 0, 0) and (0.25, −0.25, −0.25) of the non-polar parent's cell. The oxygen's site has 3 cation neighbours in A and 3 in B", "method": "Plane-wave PAW DFT at 0 K, with no applied field and no zero-point energy, in our DFT code, whose builds are named with the runs below. The main method is r²SCAN+rVV10, on whose forces the structures were relaxed. The periodic cell has 192 sites and two walls, and is 42 Å long. Its vectors are held at the clean cell's, midway through a step. The defect repeats every 7.1 Å along the wall, one to 51 Å², and every energy is for that area. A uniform background balances its charge, with no correction. Its images make a charged sheet, whose field can attract a wall that is more polarisable than a domain. One wall was put at 6 places, 2.6 Å apart. At each, the defect began on its own site, wherever the switching had carried that, and its diffusion wasn't searched. Deep in a domain the defect lies 12.5 Å or more from either wall. Each time DFT relaxed it, the learned potential PET-MAD then relaxed 11 shaken copies, and DFT tried the lowest other forms that it found, and those from the wall's other places, if any. PET-MAD also relaxed up to 21 starts each time with one nearby oxygen moved by about 1 Å. DFT tried up to three low forms from those, and any like forms from the other places, short of a hop, which lowered none of the structures. Switching carries one part of the defect along, and a wall that leaves it behind wasn't calculated. A wall's stated distance leaves out any slide or lean of under a fifth of a step. At its lowest place, the host's moves and any empty site count from a clean cell whose wall lies only about there, which can shift them by 0.1 Å or more. A climbing elastic band joins each place to the next. It began on the clean wall's path, and on another too where PET-MAD found a lower one from other orders of the moving rows. The values in r²SCAN, PBEsol, LDA and HSE06 are single points on the main method's structures, stretched to each one's own lattice, which tend to agree better than separate relaxations would. Our DFT code's energies are on a shifted 2×2×1 k-mesh, at a cutoff of 540 eV (510 in HSE06). Its search for lower electronic states was on for each of those points, which were closed shells, without spin.", "numerical_checks": "For 55 cases in AlN, GaN and ZnO, a cell of 1.5 or 2 times the area, with longer columns, changed 54 bindings by 0.012 eV on average (7% of their mean size, and 0.15 eV at most, though some under 0.04 eV rose by half or more), and one by 0.22 eV, or 46% (GaN's N vacancy with a charge of +3, which took another form in the wider cell). But the barrier through the defect, less the clean wall's, fell in 46 of the 47 that have one, on average by about 100% of its mean size, and in nine enough to change its sign. For three defects in PbTiO₃, at 2.25 times the area, those two changes were 27% and 87%. For six at HfO₂'s Pbca wall, at twice the area, they were 7% and 104%, and for a charged vacancy the second changed sign. At another of HfO₂'s (010) walls three bindings fell by 8 to 38%, most for a charged vacancy that had held the wall partway through a step. So barriers, and such bindings, hold only for the cell that is named. Other walls of fluorites, and the niobates, hadn't been compared so. In 16 cases VASP's bindings on the same structures differed by 4% on average. Three times as many shaken copies changed none of 15 defects in AlN, HfO₂ and PbTiO₃ by over 1 meV, but shakes can miss a lower form altogether. Only fluorites can have had such starts, and the method says if they did. ", "series": ["The 180° wall on (100), with the tetragonal pattern kept and the polar layers in register, moving so that each oxygen stays within its own tetrahedron of cations, in Hf₀.₅Zr₀.₅O₂ (ordered, in planes that alternate along c), on its own relaxed lattice, with a defect at (0, 0, 0) and (0.25, −0.25, −0.25) of the non-polar parent's cell, in a supercell of 192 sites, changing the defect", "The 180° wall on (100), with the tetragonal pattern kept and the polar layers in register, moving so that each oxygen stays within its own tetrahedron of cations, with La in place of a cation paired with a vacancy of O, with a charge of +1, at (0, 0, 0) and (0.25, −0.25, −0.25) of the non-polar parent's cell, in a supercell of 192 sites, changing the crystal"], "lab_check": "No measured wall energy, barrier or binding energy was found for HfO₂ or ZrO₂, so these values are unchecked. Of the first twelve 180° walls calculated in Hf₀.₅Zr₀.₅O₂, the main method's lowest is the one that is locally Pbca, which is the one that has been imaged (PMC8814215). That is a weak test, since earlier calculations agree. A preprint's line scans find more La at two of HfO₂'s walls than in the domains (arXiv:2603.15041), and our mark, set beforehand, was that La paired with a vacancy binds by over 0.05 eV at more than half of the walls. It does so at four of the six that were calculated, one of them by only 0.07 eV, and the other two give no binding, since the vacancy hops. That too is weak, as it tests only a sign, and our rule for telling a hop was settled after those runs.", "doubts": ["A free wall's step shifts one domain by 0.6 Å against the other. The fixed cell hinders that, which favours places midway through a step.", "Some of these results are doubtful; see the notes after them."], "frame": "The wall lies in the xy plane, with the domain A above it and B below, and a step moves it upwards, so that B grows. From the non-polar parent, A's cations are shifted against its anions towards +x, and B's towards −x, and at a 90° wall both towards +z as well. A row is a line of atoms along x.", "meanings": "The binding energy is how far the lowest of the wall's places lies below the defect deep in the domain that it prefers. It's about zero or negative for a defect that repels the wall. It's counted from the named site, and another may be far lower even in a domain.", "binding_energy_eV": {"r²SCAN+rVV10": 0.359, "r²SCAN": 0.293, "PBEsol": 0.303, "LDA": 0.37, "HSE06": 0.235}, "energy_deep_in_B_less_that_deep_in_A_eV": {"r²SCAN+rVV10": -0.851, "r²SCAN": -0.773, "PBEsol": -0.707, "LDA": -0.783, "HSE06": -0.669}, "clean_wall's_barrier_eV": {"r²SCAN+rVV10": 0.281, "r²SCAN": 0.292, "PBEsol": 0.294, "LDA": 0.293, "HSE06": 0.297}, "agreement": "The methods agree on the sign of the defect's binding energy to the wall, and span 36% of the largest value.", "as_the_wall_passes": {"states": ["defect deep in A", "wall 7.3 Å below the pair's middle", "top of band 1", "wall 4.6 Å below the pair's middle", "top of band 2", "wall 0.5 Å below the pair's middle", "top of band 3", "wall 1.8 Å above the pair's middle", "top of band 4, after a hop", "wall 5.9 Å above the pair's middle", "defect deep in B"], "energies_eV": {"r²SCAN+rVV10": [0.0, -0.141, 0.017, -0.41, -0.313, -1.053, -1.027, -1.21, -0.901, -1.024, -0.851], "r²SCAN": [0.0, -0.132, 0.054, -0.381, -0.251, -0.939, -0.917, -1.065, -0.816, -0.94, -0.773], "PBEsol": [0.0, -0.127, 0.055, -0.365, -0.244, -0.877, -0.852, -1.01, -0.708, -0.852, -0.707], "LDA": [0.0, -0.138, 0.012, -0.397, -0.313, -0.965, -0.935, -1.152, -0.785, -0.933, -0.783], "HSE06": [0.0, -0.124, 0.059, -0.356, -0.215, -0.803, -0.777, -0.904, -0.684, -0.814, -0.669]}}, "in_r²SCAN+rVV10": {"clean_wall_energy_mJ_per_m2": 250, "single_domain": {"lattice_Å": {"a": 5.251, "b": 5.039, "c": 5.063}, "change_of_polarisation_as_the_wall_passes_by_Berry_phases_µC_per_cm2": 107.8}, "deep_in_A": {"La in place of Hf": {"distances_to_the_nearest_counter_ions_Å": [2.18, 2.28, 2.35, 2.4, 2.41, 2.42, 2.68, 3.5], "Bader_charge": 2.12}, "a vacancy of O": {"distances_of_the_nearest_counter_ions_from_the_empty_site_Å": [2.03, 2.29, 2.41, 3.29]}, "from_the_first_part_to_the_second_Å": [-1.75, -0.8, 0.62], "furthest_move_of_a_host_atom": "O, by 0.43 Å"}, "deep_in_B": {"La in place of Hf": {"distances_to_the_nearest_counter_ions_Å": [2.27, 2.31, 2.37, 2.45, 2.47, 2.48, 2.79, 3.18], "Bader_charge": 2.11}, "a vacancy of O": {"distances_of_the_nearest_counter_ions_from_the_empty_site_Å": [1.73, 2.34, 2.41, 3.29]}, "from_the_first_part_to_the_second_Å": [-0.64, -1.43, 0.73], "furthest_move_of_a_host_atom": "O, by 0.38 Å"}, "at_the_lowest_of_the_wall's_places": {"La in place of Hf": {"distances_to_the_nearest_counter_ions_Å": [2.27, 2.31, 2.35, 2.44, 2.48, 2.49, 2.56, 3.18], "Bader_charge": 2.11}, "a vacancy of O": {"distances_of_the_nearest_counter_ions_from_the_empty_site_Å": [1.76, 2.37, 2.69, 2.75]}, "from_the_first_part_to_the_second_Å": [-0.92, -1.17, 0.94], "furthest_move_of_a_host_atom": "O, by 0.34 Å"}}, "from_the_last_filled_level_to_the_first_empty_one_on_the_k-mesh_deep_in_A_deep_in_B_and_at_the_lowest_place_eV": {"about": "The charged sheet bends the bands across this cell, which can narrow these by 1 eV or more, and in a squat cell its images can widen them. So they're neither the crystal's gap nor a lone defect's level.", "r²SCAN+rVV10": [3.03, 3.2, 3.5], "HSE06": [4.04, 4.18, 4.5], "with_the_walls_and_no_defect": {"r²SCAN+rVV10": 4.38, "HSE06": 5.51}}, "structure_in_r²SCAN+rVV10": {"about": "The atoms within 3.9 Å of the first-named part of the defect at the lowest of the wall's places, in Å from it.", "atoms": ["La 0.000 0.000 0.000", "O -0.749 -0.788 -1.992", "O 1.332 1.339 1.332", "O 2.119 -0.738 -0.699", "O -1.229 1.334 1.636", "O -1.260 1.762 -1.210", "O 1.288 1.616 -1.383", "O 1.385 -1.232 1.767", "O -3.065 -0.620 -0.562", "Zr 2.377 2.537 0.099", "Zr -2.531 0.297 -2.456", "Zr -2.421 2.606 0.242", "Zr 2.603 0.236 -2.463", "Zr 2.642 -2.433 0.242", "Zr -2.686 -2.502 0.099", "Hf 0.022 -2.439 -2.815", "Zr -2.449 0.144 2.807", "O -1.224 -3.346 -1.150", "Hf 0.183 2.579 2.760", "Zr 2.780 0.198 2.562", "O 1.263 -3.334 -1.299", "Hf 0.018 2.614 -2.783", "O -1.253 -1.362 3.367", "O -1.158 -3.396 1.416", "Hf 0.309 -2.532 2.902"]}, "notes_on_the_results": {"doubts": ["In 1 of the 11 states, which are marked below, an atom has entered the vacancy's cage of counter-ions or gone over halfway to its site, or lies over 1.8 Å off the clean wall's path. Their energies include that hop, so no binding, barrier or difference between the domains is given that would rest on them.", "From 3 of its places all or part of the flat wall leant or moved, as it relaxed or in the search for lower forms.", "The clean barrier in this cell is 11% below that of the same wall in its narrowest cell, for equal areas.", "At its lowest place the wall is partway through a step. Holding it there costs more for a larger area, so the binding depends on the defects' spacing."]}, "run_times": ["r²SCAN+rVV10 relaxation of the unit cell in our DFT code, with starts or steps proposed by the learned potential PET-MAD, and its Berry phases (12 atoms): 55 s on 8 vCPUs (AMD EPYC).", "r²SCAN+rVV10 relaxations and elastic bands of a clean wall in our DFT code, with starts or steps proposed by the learned potential PET-MAD and a rough term for long-range fields (96 atoms): 2,003 s on 16 vCPUs (AMD EPYC).", "r²SCAN+rVV10 single points in our DFT code, with a search for lower electronic states, 3 runs (96 to 192 atoms): 882 to 5,154 s each on 16 vCPUs (AMD EPYC, Intel Xeon).", "r²SCAN+rVV10 relaxations and elastic bands of the clean wall in the defect's cell, in our DFT code, with starts or steps proposed by the learned potential PET-MAD (192 atoms): 2,505 s on 32 vCPUs (AMD EPYC).", "r²SCAN+rVV10 relaxations of the defect with the wall at one place, in our DFT code, with starts or steps proposed by the learned potential PET-MAD, 8 runs (191 atoms): 331 to 1,367 s each on 16 vCPUs (AMD EPYC, Intel Xeon).", "r²SCAN+rVV10 relaxations in our DFT code, where the defect's forms at the wall's places differed, from each other's (191 atoms): 3,085 s on 16 vCPUs (Intel Xeon).", "a search by the learned potential PET-MAD for forms of the defect with one anion moved far, and r²SCAN+rVV10 relaxations in our DFT code of any low ones, 8 runs (191 atoms): 219 to 1,016 s each on 16 vCPUs (AMD EPYC, Intel Xeon).", "r²SCAN+rVV10 elastic bands of one step of the wall, in our DFT code, with starts or steps proposed by the learned potential PET-MAD, 4 runs (191 atoms): 1,657 to 3,561 s each on 16 vCPUs (AMD EPYC, Intel Xeon).", "r²SCAN relaxation of the unit cell in our DFT code, with starts or steps proposed by the learned potential PET-MAD, and its Berry phases (12 atoms): 61 s on 8 vCPUs (AMD EPYC).", "r²SCAN single points in our DFT code, with a search for lower electronic states, 2 runs (191 to 192 atoms): 1,176 to 2,350 s each on 16 vCPUs (AMD EPYC).", "PBEsol relaxation of the unit cell in our DFT code, with starts or steps proposed by the learned potential PET-MAD, and its Berry phases (12 atoms): 62 s on 8 vCPUs (AMD EPYC).", "PBEsol single points in our DFT code, with a search for lower electronic states, 2 runs (191 to 192 atoms): 437 to 547 s each on 16 vCPUs (AMD EPYC, Intel Xeon).", "LDA relaxation of the unit cell in our DFT code, with starts or steps proposed by the learned potential PET-MAD, and its Berry phases (12 atoms): 55 s on 8 vCPUs (AMD EPYC).", "LDA single points in our DFT code, with a search for lower electronic states, 2 runs (191 to 192 atoms): 300 to 919 s each on 16 vCPUs (AMD EPYC, Intel Xeon).", "HSE06 relaxation of the unit cell in our DFT code, with starts or steps proposed by the learned potential PET-MAD (12 atoms): 60 s on 8 vCPUs (AMD EPYC).", "HSE06 single points in our DFT code, with a search for lower electronic states (192 atoms): 170 s on one H100.", "HSE06 single points in our DFT code, with a search for lower electronic states (191 atoms): 11,380 s on 32 vCPUs (Intel Xeon)."]}